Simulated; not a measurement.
{"what": "Modifying a surface, as before an etch: OH replaced by F, on α-quartz SiO₂(10-10) with 7.6 vicinal silanols per nm²", "coverage": "10 exchanges in the cell, which is 7.6 per nm², or 2 for each (1×1) cell of the unreconstructed face", "series": "The coverage changes, through 1, 3, 7 and 10 in the cell.", "method": "Plane-wave PAW DFT in our DFT code, with a smooth cutoff centred on 570 eV, a Γ-centred 2×2 mesh, a dipole correction, and Gaussian smearing of 0.02 eV, extrapolated to zero. Slabs and gases were relaxed in r²SCAN+rVV10. RPBE, rev-vdW-DF2 and HSE06 are single points on the r²SCAN+rVV10 structures and lattice, and of those only rev-vdW-DF2 has dispersion. The cell keeps the untreated lattice, so a modified layer can be strained. Energies have no zero-point, thermal or spin–orbit terms, and none is a barrier. Each slab's energy had a search for lower electronic states, spin-polarised ones included (a lighter one in HSE06). Each gas is the lowest of a few shapes, in each functional's own lowest spin, which needn't be the measured ground state.", "starting_surface": "H₂₀O₇₀Si₃₀, over 130.8 Å². The slab was cut from the bulk crystal, with six planes of Si. Its lowest layers are held at the bulk's places, and their cut bonds are capped with OH. Its top was annealed with the learned potential PET-MAD-S 1.6, and r²SCAN+rVV10 then chose among several forms.", "search": "Basin hopping with short anneals, on the learned potentials PET-MAD-XS and PET-MAD-S (1.6), which have no spin, tried 18,189 structures, with the added atoms on the surface, in its bonds and beneath it. The lowest structures with other added elements were also tried here, first on a learned potential. The surface's own atoms could move, but none was added or lost beyond the exchange, which fixes only the net composition. A structure didn't count if a molecule had come off (but for a hydride that hydrogen bonds hold), if two like added atoms had bonded, if one lay among the held atoms, or if it stood over 6 Å above the starting top. DFT calculated 16 of them and relaxed 2, with PET-MAD-S choosing the optimiser's steps. The lowest in this cell needn't be the real surface's form, nor one that it can reach.", "known_errors": "This surface's values haven't been checked against measurements. On elemental metals, r²SCAN+rVV10 overbound 14 measured adatoms by a mean 12% of their bonds (0.41 eV), and RPBE erred by 5%. Against nine measured enthalpies of reactions among main-group gases, the bare electronic energies were off by a mean 2% (0.16 eV) in r²SCAN+rVV10, 8% in RPBE, 5% in rev-vdW-DF2 and 2% in HSE06. Against four of tungsten's fluorides, which also lack spin–orbit coupling, r²SCAN+rVV10 overbound by a mean 7% (0.9 eV). Removal energies haven't been checked against measurements, and aren't etch rates. They can jump by several eV between coverages, with how well the hole heals. Of about 1,600 whose remaining atoms another calculation also reached, a fifth were over 10% lower with the rest in its lowest known form. RPBE's removal energies can be far below the others'. In one test each on Si, TiN and HfO₂, relaxing the slabs in RPBE at its own volume raised them by 1, 5 and 19% (up to 0.65 eV), which closed under a fifth of that difference. A second search, twice as hard and from another seed, ended over 0.05 eV a cell above or below the first in 3 of 78 plain overlayers, and in 33 of 76 rebuilt layers. Those 33 differed by a median 3% of the mean reaction energy (0.04 eV), and four by over 10%. On the same structures and one k-point, VASP differed from our DFT code by a mean 0.7% in both 173 reaction energies (0.01 eV) and 100 removal energies (0.03 eV).", "lowest_structure_in_r²SCAN+rVV10": "The added atoms lie on the surface, and break none of its back bonds.", "reaction_energies_eV (negative is downhill)": [{"reaction": "OH(surface) + HF(g) → F(surface) + H₂O(g)", "mean_from_the_starting_surface": {"r²SCAN+rVV10": -0.24, "RPBE": -0.28, "rev-vdW-DF2": -0.19, "HSE06": -0.23}, "methods_on_its_sign": "they agree", "mean_from_7_to_10_in_the_cell": {"r²SCAN+rVV10": -0.27, "RPBE": -0.3, "rev-vdW-DF2": -0.23, "HSE06": -0.26}}, {"reaction": "OH(surface) + 1/2 F₂(g) → F(surface) + 1/2 O₂(g) + 1/2 H₂(g)", "mean_from_the_starting_surface": {"r²SCAN+rVV10": -0.57, "RPBE": -0.62, "rev-vdW-DF2": -0.48, "HSE06": -0.52}, "methods_on_its_sign": "they agree"}], "taking_off_an_atom": {"about": "The energy to take one atom of the surface into the gas, alone or with ligands from within 5 Å. PET-MAD-S ranked up to 12 unlike atoms that have enough within that reach, mostly with only their own and the nearest others, and DFT relaxed what the easiest of those left behind. That had no further search, so each value is an upper bound on its reaction's energy in this cell. A lone atom was taken from a modified site. Bonds and moves are net changes, since a like atom can drop into the hole. Only these products were tried.", "from_this_surface": [{"leaves_as": "SiF₄(g)", "its_unpaired_electrons_in_r²SCAN+rVV10": 0, "energy_eV": {"r²SCAN+rVV10": 9.19, "RPBE": 7.07, "rev-vdW-DF2": 8.2, "HSE06": 8.61}, "methods_on_the_sign": "they agree", "bonds_cut": {"Si–O": 3, "Si–F": 3}, "net_bonds_gained_by_the_rest": {"Si–O": 3}, "its_ligands": "It had 1 of its 4 ligands, and took 3 from other atoms.", "atoms_tried": 2, "largest_move_of_the_rest_Å": 1.52}]}, "the_modified_layer": {"about": "All in r²SCAN+rVV10, as means over each group. For the surface's own atoms, two numbers are the values before and after the modification. Bonds are judged by distance. A back bond joins two of the starting surface's atoms, other than H and terminal groups, and counts as broken once it's 25% longer or another atom has gone into it. ICOHP (more negative for a stronger covalent bond, and not a bond energy) and the bond order ICOBI come from our DFT code's own, still provisional projection, and compare only between bonds of the same elements. Bader's charges are left out where their basins are in doubt. Löwdin's depend on the projection, and show only trends.", "added_atoms": [{"atoms": "10 F, bonded to 1 Si", "height_over_those_Å": 1.23, "Bader_charge_e": -0.86, "Löwdin_charge_e": -0.46, "F–Si": {"length_Å": 1.568, "ICOHP_eV": -9.25, "ICOBI": 0.69}}], "lowest_and_highest_added_atom_over_the_starting_top_Å": [-0.68, -0.01], "mean_distance_to_the_nearest_like_added_atom_Å": {"F": 2.81}, "the_surface's_atoms": [{"atoms": "10 Si, bonded to 1 F of the added atoms", "rise_Å": -0.15, "Bader_charge_e": [3.36, 3.37], "change_of_Löwdin_charge_e": 0.09, "back_bonds_an_atom": {"before": 3.0, "kept": 3.0}, "kept_back_bonds": {"to": "O", "length_Å": [1.616, 1.61], "ICOHP_eV": [-9.04, -9.11], "ICOBI": [0.753, 0.76]}}], "broken_back_bonds_in_the_cell": 0}, "levels_eV": {"about": "The edges are the highest filled and lowest empty levels on the mesh, from the vacuum over the top face. The whole slab's are often states of its untreated back, so the upper half's take only levels with a third or more of their weight above about the starting slab's middle, and can jump by 1 eV or more as a level crosses that share. They are a thin slab's, which may be surface states, and aren't the bulk's ionisation energy or electron affinity.", "edges": {"r²SCAN+rVV10": {"before": {"whole_slab": [-8.49, -2.05], "upper_half": [-8.49, -2.05]}, "after": {"whole_slab": [-9.41, -2.87], "upper_half": [-9.54, -2.07]}}, "HSE06": {"before": {"whole_slab": [-9.4, -1.85], "upper_half": [-9.4, -1.43]}, "after": {"whole_slab": [-10.38, -2.74], "upper_half": [-10.51, -1.91]}}}, "rise_of_the_vacuum_level_over_the_held_atoms'_potential": {"r²SCAN+rVV10": 0.89, "RPBE": 0.86, "rev-vdW-DF2": 0.86, "HSE06": 0.93}}, "other_structures": {"others_that_r²SCAN+rVV10_relaxed_to_within_0.01_to_0.2_eV_a_cell": 0, "some_with_other_sites_or_bonds (which needn't be the next lowest)": [{"r²SCAN+rVV10_energy_above_this_one_eV_a_cell": 0.88, "added_atoms": "9 F bonded to 1 Si; 1 F bonded to 1 Si, with at least one of those over 0.6 Å above it. Broken bonds of the surface's own: 1. New ones: 1."}]}, "structure": {"about": "Relaxed in r²SCAN+rVV10, in Cartesian Å, and without its 65 deepest atoms.", "cell": [[11.121, 0.0, 0.0], [0.937, 11.766, 0.0], [0.0, 0.0, 29.0]], "added": ["F 9.99 1.21 11.01", "F 8.33 8.27 11.01", "F 1.47 5.92 11.01", "F 5.73 3.57 11.01", "F 4.07 10.63 11.01", "F 7.62 10.91 10.34", "F 5.02 6.20 10.34", "F 2.42 1.49 10.34", "F 0.76 8.55 10.34", "F 9.28 3.85 10.34"], "others": ["O 6.95 1.65 9.79", "O 5.29 8.71 9.79", "O 9.55 6.36 9.79", "O 2.69 4.00 9.79", "O 1.03 11.06 9.79", "Si 10.20 0.53 9.62", "Si 8.54 7.59 9.62", "Si 1.68 5.24 9.62", "Si 4.28 9.94 9.62", "Si 5.94 2.88 9.62", "Si 7.22 0.16 9.27", "Si 5.56 7.22 9.27", "Si 9.82 4.86 9.27", "Si 2.96 2.51 9.27", "Si 1.29 9.57 9.27", "O 9.73 11.72 9.06", "O 7.14 7.02 9.06", "O 11.40 4.66 9.06", "O 4.54 2.31 9.06", "O 2.87 9.37 9.06", "O 6.54 3.97 8.59", "O 9.14 8.68 8.59", "O 4.88 11.03 8.59", "O 10.80 1.62 8.59", "O 2.28 6.33 8.59", "O 7.38 11.63 7.89", "O 4.78 6.92 7.89", "O 2.18 2.22 7.89", "O 11.64 9.28 7.89", "O 9.04 4.57 7.89", "Si 5.95 11.07 7.38", "Si 3.35 6.36 7.38", "Si 7.61 4.01 7.38", "Si 10.21 8.72 7.38", "Si 0.75 1.66 7.38"]}, "run_times": ["r²SCAN+rVV10 relaxation of the starting surface in our DFT code, with other functionals' single points (120 atoms): 678 s on 16 vCPUs (Intel Xeon).", "r²SCAN+rVV10 relaxations of a gas in our DFT code, with other functionals' single points, 6 runs (2 to 5 atoms): 29 to 1,851 s each on 8 vCPUs (AMD EPYC).", "r²SCAN+rVV10 relaxations with the treatment undone, in our DFT code (120 atoms): 637 s on 16 vCPUs (AMD EPYC 9755).", "HSE06 single points in our DFT code, from r²SCAN+rVV10's states, 2 runs (110 to 120 atoms): 42 to 48 s each on one H100.", "basin hopping on the learned potentials PET-MAD-XS and PET-MAD-S (1.6), 2 runs (110 atoms): 2,159 to 2,386 s each on 16 vCPUs (AMD EPYC).", "r²SCAN+rVV10 relaxations of a coverage's candidates in our DFT code, with other functionals' single points (110 atoms): 1,498 s on 16 vCPUs (Intel Xeon).", "relaxations with a learned potential, and not DFT (110 atoms): 1 s on one shared H100.", "r²SCAN+rVV10 relaxations of the surfaces that products leave behind, in our DFT code, with other functionals' single points (105 atoms): 546 s on 16 vCPUs (Intel Xeon 6975P-C)."]}